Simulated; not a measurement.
{"formula": "RbEu(SO4)2", "space_group": "C2/c", "property": "Bader charges", "method": {"name": "r²SCAN, with Bader's analysis of the density", "program": "our DFT code", "known_error": "In our tests on over 100 crystals, our DFT code's and VASP's mean charges of an element differed by 0.01 e in the median, and by about 0.3 e at most, in perchlorates, where our DFT code's match a calculation with all the electrons."}, "notes": ["A Bader charge is not an oxidation state: in a salt it's usually smaller, and in an alloy it also counts how the atoms share the space.", "Our own script averages the atoms' charges, and gives any maximum of the density on a bond between two like atoms of a non-metal or metalloid to those atoms.", "The remaining notes are on the crystal's structure and ground state.", "r²SCAN puts Eu's filled 4f levels too high, which narrows the gap of a compound of divalent Eu or closes it, and its volume can be 5% too small. It also binds trivalent Eu too weakly, by about 0.6 eV for each Eu atom beyond its usual error, in our test against measurement.", "Beside the open 4f shell of trivalent Ce, Eu or Yb, the gap in r²SCAN usually opens at the 4f levels, and was 4 to 8 times too narrow in our tests on five oxides.", "r²SCAN can choose the wrong magnetic order, or give one to a crystal that really has none."], "caution": "The crystal's structure or ground state is in some doubt; see the notes after the results.", "values": {"mean_charges_e": {"Rb": 0.92, "Eu": 2.23, "S": 4.08, "O": -1.41}, "mean_basin_volumes_Å3": {"Rb": 25.4, "Eu": 14.8, "S": 3.4, "O": 15.3}}, "structure": {"cell": {"a": 13.48, "b": 5.395, "c": 9.569, "beta": 102.47}, "sites": [["Rb", "4c", 0.25, 0.25, 0], ["Eu", "4e", 0, 0.1733, 0.25], ["S", "8f", 0.0867, 0.2655, 0.612], ["O", "8f", 0.0221, 0.1959, 0.9092], ["O", "8f", 0.1061, 0.4928, 0.1848], ["O", "8f", 0.1169, 0.2792, 0.4724], ["O", "8f", 0.1443, 0.0654, 0.7017]], "relaxed_in": "r²SCAN", "starting_structure": "a calculated one from the Materials Project"}, "ground_state": {"method": "r²SCAN", "program": "our DFT code", "energy_above_hull_meV_per_atom": 0, "magnetic_order": "ferromagnetic", "kind_of_order_is_decided_in_this_method": false}, "notes_on_the_results": {"notes": ["The remaining notes are on the crystal's structure and ground state.", "Learned potentials relaxed some other structures of this formula and put them higher, and DFT didn't calculate them, so one may still be lower.", "Its Eu has a moment of about 6 μB, which marks it as trivalent, or nearly so. The real trivalent ion has no moment in its ground state, since its orbital moment, which is left out here, cancels its spin. r²SCAN also puts its one empty majority-spin 4f level at or just above the Fermi level, which closes any real gap or makes it far too narrow.", "The magnetic order is undecided, since the lowest states are too close to rank with confidence."]}, "run_times": {"this_property": ["Our DFT code, r²SCAN single point with Bader charges (24 atoms, 120 k-points, spin-polarised): 57 s on 16 vCPUs (AMD EPYC)."]}}